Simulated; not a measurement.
{"formula": "YHg2", "space_group": "P6/mmm", "property": "magnetic moments under pressure", "method": {"name": "r²SCAN, from cells of slightly less and more volume with the shape and atoms relaxed, at 0 K", "program": "dft", "known_error": "In our tests of r²SCAN on three strongly magnetic metals, the net moment's fall with pressure was within 12% of the measured one in two of them, but three times too small in YFe₂, and in 29 crystals whose d ln m/d ln V was 1 or more, another meta-GGA found no magnetic order in half, and typically differed by a factor of two in the rest."}, "notes": ["The values leave out spin–orbit coupling."], "caution": "The crystal's structure or ground state is in some doubt; see the notes after the results.", "values": {"log_moment_slope_with_log_volume": -0.14, "hydrostatic_bulk_modulus_GPa": 70.4}, "structure": {"cell": {"a": 4.867, "c": 3.487}, "sites": [["Y", "1a", 0, 0, 0], ["Hg", "2d", "1/3", "2/3", 0.5]], "relaxed_in": "r²SCAN", "starting_structure": "a measured one from the Crystallography Open Database"}, "ground_state": {"method": "r²SCAN", "program": "dft", "energy_above_hull_meV_per_atom": 8, "magnetic_order": "ferromagnetic"}, "notes_on_the_results": {"notes": ["With 2% less and more volume (steps of 0.02 in ln V), and the shape and atoms relaxed, in the same magnetic order, the pressure changes by +1.47 and −1.34 GPa, which is a bulk modulus of 70.4 GPa. Each 1% of volume changes a by 0.22% and c by 0.56%.", "The integral of the spin density's size, which is 0.09 μB per atom, changes by +0.38% when squeezed and by −0.16% when stretched, so d ln m/d ln V is −0.14. The net moment changes by +0.002 and −0.002 μB per formula unit.", "The remaining notes are on the crystal's structure and ground state.", "Learned potentials relaxed some other structures of this formula and put them higher, and DFT didn't calculate them, so one may still be lower.", "DFT often gives a metal weak moments that the real one lacks, so this one's may not be real."]}, "run_times": {"this_property": ["r²SCAN relaxation in a fixed cell, 5 runs (3 atoms, 3,724 k-points, spin-polarised, 1 step): 9 to 11 s each on 16 vCPUs (AMD EPYC), summing to 49 s."]}}